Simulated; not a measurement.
{"material": "amorphous Fe₉₀Nb₅Ta₅", "nominal_atomic_percent": {"Fe": 90.0, "Nb": 5.0, "Ta": 5.0}, "how_its_cells_were_made": "The learned potential PET-OMat-S 1.0 cooled 4 melts of about 100 atoms (starting temperature 1500 to 1600 K) at 36 to 110 K/ps, with its pressure corrected to DFT's, to 45% of their starting temperature, and then to 300 K in a few ps. VASP, in r²SCAN at one k-point, with collinear spin from a ferromagnetic start, then relaxed each glass's atoms and volume at 0 K. So fast a quench leaves more disorder than a real glass has, and the composition may really crystallise or unmix.", "cell": "Number 1 of 4. One cell's values scatter about the glass's.", "atoms_in_the_cell": {"Fe": 90, "Nb": 5, "Ta": 5}, "structure": {"method": "A learned potential's quench, relaxed in r²SCAN by VASP.", "cubic_cell_side_angstrom": 10.809, "positions_angstrom": {"Fe": [[4.79, 3.34, 2.2], [4.86, 0.67, 5.35], [6.84, 9.74, 10.6], [2.74, 9.34, 2.62], [0.77, 8.66, 4.03], [1.84, 5.85, 0.62], [7.84, 1.74, 0.03], [7.85, 7.81, 7.05], [6.92, 5.41, 7.17], [2.4, 4.13, 6.55], [1.36, 8.79, 6.33], [9.13, 3.98, 7.96], [1.97, 9.13, 8.76], [4.48, 0.62, 3.04], [7.82, 3.5, 5.97], [7.05, 1.22, 6.36], [5.92, 5.57, 0.87], [2.54, 10.65, 4.73], [2.53, 8.33, 0.4], [6.94, 2.6, 8.42], [5.25, 5.07, 8.93], [5.91, 9.44, 6.26], [8.31, 5.59, 2.06], [2.49, 4.18, 2.3], [7.35, 8.57, 4.53], [2.36, 4.86, 9.16], [0.58, 0.67, 9.33], [6.88, 9.53, 2.18], [5.79, 3.19, 10.67], [8.97, 0.14, 9.53], [0.95, 2.81, 8.07], [9.18, 9.99, 3.56], [10.66, 4.76, 10.01], [6.49, 7.14, 2.79], [9.71, 8.13, 5.4], [1.87, 10.78, 0.61], [7.71, 7.49, 0.62], [9.08, 6.31, 8.84], [1.16, 4.36, 4.19], [1.54, 6.66, 2.96], [7.87, 6.29, 4.65], [0.47, 0.15, 3.03], [0.22, 2.52, 2.65], [6.48, 2.33, 4.07], [7.17, 3.44, 1.83], [0.06, 4.9, 1.89], [9.32, 5.85, 6.38], [7.19, 10.19, 8.21], [5.62, 0.88, 9.93], [9.75, 2.46, 9.59], [6.16, 1.17, 1.58], [3.56, 9.73, 6.81], [9.0, 9.66, 0.94], [6.9, 0.07, 4.16], [5.34, 7.31, 7.48], [9.43, 3.31, 1.01], [3.02, 0.54, 9.21], [0.51, 5.29, 7.72], [10.17, 6.95, 0.51], [0.4, 8.85, 1.71], [10.22, 6.17, 3.9], [5.36, 3.17, 6.45], [10.35, 0.89, 0.79], [9.04, 1.45, 4.81], [5.26, 8.1, 0.8], [3.92, 6.73, 10.06], [10.16, 9.79, 7.76], [3.43, 5.45, 4.72], [4.39, 10.29, 0.83], [8.42, 10.12, 6.07], [10.44, 3.84, 5.97], [0.09, 9.28, 10.18], [1.09, 6.4, 5.56], [10.68, 7.57, 7.66], [8.74, 8.53, 9.41], [8.5, 1.32, 2.45], [9.56, 1.46, 7.27], [8.97, 7.82, 2.74], [10.7, 10.5, 5.41], [3.15, 1.7, 6.69], [1.4, 0.28, 7.19], [3.78, 4.44, 0.25], [5.42, 7.05, 5.11], [2.38, 1.53, 2.56], [6.56, 7.19, 9.42], [3.8, 1.84, 0.57], [1.11, 6.98, 9.54], [3.09, 7.93, 4.77], [4.96, 9.11, 3.73], [5.12, 0.72, 7.68]], "Nb": [[7.84, 4.63, 10.17], [3.93, 2.88, 8.79], [0.93, 1.95, 5.2], [9.03, 3.8, 3.72], [1.41, 2.9, 0.09]], "Ta": [[4.64, 9.16, 9.16], [3.97, 6.55, 2.35], [3.67, 2.82, 4.43], [6.04, 4.78, 3.89], [2.87, 6.81, 7.42]]}}, "density": {"method": "The volume that VASP's r²SCAN gave after the learned potential's quench.", "known_error": "Against 31 measured amorphous metals it was 3% high on average, and its root-mean-square error in a change was 9%.", "g_per_cm3": 8.41}}